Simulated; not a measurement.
{"formula": "La8CoAg2", "space_group": "C2/m", "property": "altermagnetism and spin splitting", "method": {"name": "r²SCAN", "program": "dft", "known_error": "Its classing of a given order agreed with a second analysis for all 137 antiferromagnets in our tests, so it is as sure as the calculated order and structure."}, "notes": ["The remaining notes are on the crystal's structure and ground state.", "r²SCAN puts the magnetic metals Cr, Fe and Co too low in energy beside many of their compounds, so one that has been made can seem unstable, most of all where that element is among its competing phases.", "r²SCAN can give a metal moments that are too large, or that the real one lacks, and can choose the wrong order."], "caution": "The crystal's structure or ground state is in some doubt; see the notes after the results.", "structure": {"cell": {"a": 19.376, "b": 3.973, "c": 9.399, "beta": 93.49}, "sites": [["La", "4i", 0.0893, 0, 0.5119], ["La", "4i", 0.1529, 0, 0.0029], ["La", "4i", 0.2793, 0, 0.6642], ["La", "4i", 0.4932, 0, 0.8071], ["Co", "2a", 0, 0, 0], ["Ag", "4i", 0.3355, 0, 0.2619]], "relaxed_in": "r²SCAN", "starting_structure": "a calculated one from the Alexandria database"}, "values": {"is_altermagnet": false, "largest_spin_moment_within_a_sphere_μB": 0.17}, "ground_state": {"method": "r²SCAN", "program": "dft", "energy_above_hull_meV_per_atom": 50, "magnetic_order": "antiferromagnetic", "kind_of_order_is_decided_in_this_method": false}, "notes_on_the_results": {"notes": ["In the calculated order, spins are opposed in all of the Co–La2 pairs at 2.96 Å and in all of the La1–La1 pairs at 3.45 Å. An element's sites are numbered as they come in the structure. The real crystal's pattern can be another.", "It isn't an altermagnet, since a translation takes one spin's atoms to the other's, which makes the two spins' bands the same at every k-point. None of the orders that were searched is one.", "The remaining notes are on the crystal's structure and ground state.", "The magnetic order is undecided, since the lowest states are too close to rank with confidence."]}}